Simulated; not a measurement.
{"formula": "La2AgAu", "space_group": "Pmn2_1", "property": "orbital make-up of the electronic states", "method": {"name": "r²SCAN, with Löwdin's projections of the states", "program": "our DFT code", "known_error": "In our tests on 61 crystals, our DFT code and VASP agreed within 0.05 eV on a centre and 1 point on a share nine times in ten, but another choice of orbitals often changes a share by 10 to 60% of itself, and typically moves a centre by 0.1 eV, or by 0.3 for an early metal's d and 0.7 for a metal's p."}, "notes": ["Our DFT code projects the states on free atoms' orbitals, made orthogonal by Löwdin's method, and our own script averages over energy, so counts and shares are approximate.", "A shell's centre is the mean energy of the middle 80% of its filled states, over all its element's atoms, and its marks are the means around their 10% and 90% points. Its count includes its share of the bonds, so a formally empty shell has one too.", "Energies are from the Fermi level, and states are counted down to −12 eV, or −17 for La 5d. A shell may have gaps between its marks, so its centre is a mean and needn't be a level. Weight in a distant band can pull a mark far out, and the centre too.", "Densities of states are of both spins, and are converged to about 5%, except beside narrow peaks and in dips. Those at the Fermi level are averaged over about 0.1 eV, so beside a steep edge they take in its tail.", "The rest of the states lies in shells that aren't named, such as most elements' outer s, or in no orbital, as between the atoms. Most metals' empty p shells aren't projected on, so their neighbours' counts and shares take in part of that weight.", "The d shell of La is wide enough to take in part of the neighbours' states, so its weight in the filled states and at the Fermi level can be too high.", "The f shell of La is empty in the free atom, so its count is mixed in from other states, and its weight in the filled states and at the Fermi level depends much on the projection.", "These states are calculated without spin–orbit coupling, which would split Au 5d."], "values": {"filled_shells": {"La 5d": {"electrons_per_atom": 2.2, "centre_eV": -1.88, "lower_mark_eV": -5.4, "upper_mark_eV": -0.2}, "La 4f": {"electrons_per_atom": 0.1, "centre_eV": -2.0, "lower_mark_eV": -5.4, "upper_mark_eV": -0.2}, "Ag 4d": {"electrons_per_atom": 9.7, "centre_eV": -5.38, "lower_mark_eV": -5.9, "upper_mark_eV": -4.6}, "Au 5d": {"electrons_per_atom": 9.5, "centre_eV": -4.98, "lower_mark_eV": -5.7, "upper_mark_eV": -4.5}}, "states_at_the_fermi_level_per_eV_per_atom": 0.62, "mean_states_per_eV_per_atom_in_ranges_from_the_fermi_level": {"−1.5 to 0 eV": 0.65, "−0.3 to 0 eV": 0.8, "0 to 0.3 eV": 0.84, "0 to 1.5 eV": 1.3}, "shares_at_the_fermi_level_percent": {"La 5d": 69, "La 4f": 8, "Au 5d": 2, "Ag 4d": 1, "the rest": 20}, "states_at_the_fermi_level_per_eV_per_atom_of_its_element": {"La 5d": 0.85, "La 4f": 0.1, "Ag 4d": 0.033, "Au 5d": 0.047}}, "structure": {"cell": {"a": 4.919, "b": 7.684, "c": 5.939}, "sites": [["La", "2a", 0, 0.0639, 0], ["La", "2a", 0, 0.5667, 0.2174], ["Ag", "2a", 0, 0.7121, 0.7185], ["Au", "2a", 0, 0.2111, 0.5003]], "relaxed_in": "r²SCAN", "starting_structure": "a calculated one from the Open Quantum Materials Database"}, "ground_state": {"method": "r²SCAN", "program": "our DFT code", "energy_above_hull_meV_per_atom": 0, "magnetic_order": "none"}, "notes_on_the_results": {"notes": ["Within 1.5 eV of the Fermi level the density of states, per eV and atom and averaged over about 0.1 eV, is highest (1.72) at +1.05 eV. Within 1.5 eV of the Fermi level it is lowest (0.17) at the lower end of that range."]}, "run_times": {"this_property": ["Our DFT code, r²SCAN single point with density of states (8 atoms, 210 k-points, 1,386-point k-mesh for the density of states): 50 s on 16 vCPUs (AMD EPYC)."]}}